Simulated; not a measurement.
{"formula": "ZrCu", "space_group": "P2_1/m", "property": "electric field gradients and quadrupole couplings", "method": {"name": "r²SCAN", "program": "dft", "known_error": "In our tests on 74 crystals, 83 quadrupole couplings of various elements lay typically 10% from the measured ones, and within 25% four times in five, though small ones can be far off."}, "notes": ["The gradients are for atoms at rest. Vzz is the tensor's principal value of largest size. A coupling is the size of eQVzz/h, for the isotope's tabulated quadrupole moment Q (Stone, IAEA, INDC(NDS)-0833, 2021)."], "caution": "Some of these results are doubtful; see the notes after them.", "values": {"sites": {"Zr": {"Vzz_1e21_V_per_m2": -4.47, "asymmetry": 0.58, "isotope": "91Zr", "quadrupole_coupling_size_MHz": 19.0, "highest_NQR_line_MHz": 5.39}, "Cu": {"Vzz_1e21_V_per_m2": 5.03, "asymmetry": 0.06, "Vzz_axis": "at 79° to its shortest bond (to Cu)", "isotope": "63Cu", "quadrupole_coupling_size_MHz": 26.7, "highest_NQR_line_MHz": 13.4}}}, "structure": {"cell": {"a": 3.282, "b": 4.125, "c": 5.289, "beta": 103.26}, "sites": [["Zr", "2e", 0.1378, 0.25, 0.298], ["Cu", "2e", 0.4366, 0.25, 0.8559]], "relaxed_in": "r²SCAN", "starting_structure": "a calculated one from the Materials Project"}, "ground_state": {"method": "r²SCAN", "program": "dft", "energy_above_hull_meV_per_atom": 30, "magnetic_order": "none"}, "notes_on_the_results": {"notes": ["By Löwdin's projections, Cu's d orbitals hold 9.63 electrons, and dxy + dx²−y² − (dxz + dyz)/2 − dz² is −0.02, with z along the axis of Vzz. These counts move charge from anions to cations, so they compare only between sites with like neighbours, and to about 0.03 electron. A positive imbalance makes Vzz more positive, but uneven p orbitals, which aren't counted, often outweigh it.", "At Zr, a coarser mesh of k-points may change the gradient by up to a quarter, or by 0.04 × 10²¹ V/m² where it is small.", "The remaining notes are on the crystal's structure and ground state.", "Another structure of this formula, one from the Materials Project in space group Cm, lies 8 meV per atom below the crystal."]}, "run_times": {"this_property": ["r²SCAN single point with electric field gradients, 2 runs (4 atoms): 11 s (5,712 k-points) and 39 s (14,688 k-points) on 16 vCPUs (AMD EPYC).", "r²SCAN single point (4 atoms, 2,992 k-points): 14 s on 16 vCPUs (AMD EPYC).", "Together these used 17 vCPU-minutes."]}}